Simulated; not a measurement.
{"formula": "YTi2Ge2", "space_group": "I4/mmm", "property": "a calculation that gave no result", "of": {"calculation": "magnetocrystalline anisotropy", "settings": {"functional": "r2SCAN", "self-consistent": false}}, "method": {"name": "magnetocrystalline anisotropy, for the crystal as relaxed in r²SCAN", "program": "dft"}, "notes": ["The remaining notes are on the crystal's structure and ground state.", "r²SCAN can give a metal moments that are too large, or that the real one lacks, and can choose the wrong order."], "structure": {"cell": {"a": 4.058, "c": 11.721}, "sites": [["Y", "2a", 0, 0, 0], ["Ti", "4d", 0, 0.5, 0.25], ["Ge", "4e", 0, 0, 0.3932]], "relaxed_in": "r²SCAN", "starting_structure": "a calculated one from the Open Quantum Materials Database"}, "ground_state": {"method": "r²SCAN", "program": "dft", "energy_above_hull_meV_per_atom": 70, "magnetic_order": "antiferromagnetic"}, "notes_on_the_results": {"notes": ["The anisotropy is not settled, since the spins' response to spin–orbit coupling could not be solved."]}, "run_times": {"this_calculation": ["r²SCAN single point with force-theorem magnetic anisotropy, stopped by an error (10 atoms, 200 k-points, spin-polarised): 13 s on 16 vCPUs (AMD EPYC)."]}}